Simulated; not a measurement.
{"formula": "Ga2Nb3S6", "space_group": "R32", "property": "orbital make-up of the electronic states", "method": {"name": "r²SCAN+rVV10, with Löwdin's projections of the states", "program": "our DFT code", "known_error": "In our tests on 61 crystals, our DFT code and VASP agreed within 0.05 eV on a centre and 1 point on a share nine times in ten, but another choice of orbitals often changes a share by 10 to 60% of itself, and typically moves a centre by 0.1 eV, or by 0.3 for an early metal's d and 0.7 for a metal's p."}, "notes": ["Our DFT code projects the states on free atoms' orbitals, made orthogonal by Löwdin's method, and our own script averages over energy, so counts and shares are approximate.", "A shell's centre is the mean energy of the middle 80% of its filled states, over all its element's atoms, and its marks are the means around their 10% and 90% points. Its count includes its share of the bonds, so a formally empty shell has one too.", "Energies are from the Fermi level, and states are counted down to −17 eV. A shell may have gaps between its marks, so its centre is a mean and needn't be a level. Weight in a distant band can pull a mark far out, and the centre too.", "Densities of states are of both spins, and are converged to about 5%, except beside narrow peaks and in dips. Those at the Fermi level are averaged over about 0.1 eV, so beside a steep edge they take in its tail.", "The rest of the states lies in shells that aren't named, such as most elements' outer s, or in no orbital, as between the atoms. Most metals' empty p shells aren't projected on, so their neighbours' counts and shares take in part of that weight."], "values": {"filled_shells": {"Ga 4s": {"electrons_per_atom": 1.7, "centre_eV": -3.9, "lower_mark_eV": -7.8, "upper_mark_eV": -1.0}, "Ga 4p": {"electrons_per_atom": 1.2, "centre_eV": null, "lower_mark_eV": null, "upper_mark_eV": -1.0}, "Nb 4d": {"electrons_per_atom": 4.1, "centre_eV": null, "lower_mark_eV": null, "upper_mark_eV": -0.4}, "S 3p": {"electrons_per_atom": 4.4, "centre_eV": -3.71, "lower_mark_eV": -6.0, "upper_mark_eV": -1.8}}, "states_at_the_fermi_level_per_eV_per_atom": 0.26, "mean_states_per_eV_per_atom_in_ranges_from_the_fermi_level": {"−1.5 to 0 eV": 0.43, "−0.3 to 0 eV": 0.34, "0 to 0.3 eV": 0.18, "0 to 1.5 eV": 0.062}, "shares_at_the_fermi_level_percent": {"Nb 4d": 76, "S 3p": 15, "Ga 4p": 3, "Ga 4s": 2, "the rest": 4}, "states_at_the_fermi_level_per_eV_per_atom_of_its_element": {"Ga 4s": 0.03, "Ga 4p": 0.046, "Nb 4d": 0.71, "S 3p": 0.072}}, "structure": {"cell": {"a": 5.784, "c": 23.372}, "sites": [["Ga", "6c", 0, 0, 0.1431], ["Nb", "3a", 0, 0, 0], ["Nb", "6c", 0, 0, 0.3333], ["S", "18f", 0.0001, 0.3347, 0.0669]], "relaxed_in": "r²SCAN+rVV10", "starting_structure": "a calculated one, made by putting other elements into a structure from the Materials Project or the Crystallography Open Database and relaxing it with the learned potential PET-OMat"}, "ground_state": {"method": "r²SCAN+rVV10", "program": "our DFT code", "energy_above_hull_meV_per_atom": 88, "magnetic_order": "none"}, "notes_on_the_results": {"notes": ["Part of Ga 4p lies far down, among the s bands, which pull its lower mark down to −13.6 eV, and can pull its centre too, which comes out at −5.07 eV, so neither is given as a value.", "Part of Nb 4d lies far down, among the s bands, which pull its lower mark down to −9.1 eV, and can pull its centre too, which comes out at −2.98 eV, so neither is given as a value.", "Within 1.5 eV of the Fermi level the density of states, per eV and atom and averaged over about 0.1 eV, is highest (0.99) at −0.60 eV. It stays above half of that from −0.78 to −0.33 eV. Unaveraged, it is under 0.002, as in a gap or a very light band, from about +1.13 to +1.48 eV."]}, "run_times": {"this_property": ["Our DFT code, r²SCAN+rVV10 single point with density of states (11 atoms, 7×7×7 k-mesh, 14×14×14 k-mesh for the density of states): 43 s on 16 vCPUs (AMD EPYC)."]}}